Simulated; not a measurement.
{"formula": "Ca2Pd4CuGa3", "space_group": "P-4m2", "property": "electric field gradients and quadrupole couplings", "method": {"name": "r²SCAN", "program": "dft", "known_error": "In our tests on 74 crystals, 83 quadrupole couplings of various elements lay typically 10% from the measured ones, and within 25% four times in five, though small ones can be far off."}, "caution": "Some of these results are doubtful; see the notes after them.", "values": {"sites": null}, "structure": {"cell": {"a": 4.09, "c": 10.916}, "sites": [["Ca", "2g", 0, 0.5, 0.2602], ["Pd", "1a", 0, 0, 0], ["Pd", "1b", 0.5, 0.5, 0], ["Pd", "2g", 0, 0.5, 0.6398], ["Cu", "1c", 0.5, 0.5, 0.5], ["Ga", "1d", 0, 0, 0.5], ["Ga", "2g", 0, 0.5, 0.8664]], "relaxed_in": "r²SCAN", "starting_structure": "a calculated one from the Alexandria database"}, "ground_state": {"method": "r²SCAN", "program": "dft", "energy_above_hull_meV_per_atom": 44, "magnetic_order": "none"}, "notes_on_the_results": {"notes": ["The gradients are for atoms at rest. Vzz is the tensor's principal value of largest size, in 10²¹ V/m², and η its asymmetry. C_Q is the size of eQVzz/h, for ⁶³Cu, which has spin 3/2 and Q = −220 mb (Stone, IAEA, INDC(NDS)-0833, 2021). A site's number counts its element's sites in the structure's order. None is given as a value, since a gradient at Cu didn't settle.", "The gradient at Cu didn't settle, since its Vzz of about +0.03 changes by 0.09 on a coarser mesh of k-points.", "Vzz at other sites: Ca +1.15, Pd1 +3.76, Pd2 +3.83, Pd3 −4.73, Ga1 −2.97, Ga2 −6.26.", "At another element's site that isn't called unsure, a coarser mesh of k-points may change the gradient by up to a quarter, or by 0.04 × 10²¹ V/m² where it is small."]}, "run_times": {"this_property": ["r²SCAN single point with electric field gradients (10 atoms, 2,250 k-points): 35 s on 16 vCPUs (AMD EPYC).", "r²SCAN single point with electric field gradients (10 atoms, 968 k-points): 56 s on 4 vCPUs (AMD EPYC).", "Together these used 13 vCPU-minutes."]}}